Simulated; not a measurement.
{"property": "core-level binding energies and their shifts (XPS)", "surface": "hydroxylated monoclinic ZrO₂(-111), with 4.5 bridging OH per nm²", "species": "HfBr4 (hafnium tetrabromide), adsorbed whole. Its Hf is bonded to 2 O of the surface; 2 of its Br are each bonded to 1 Zr of the surface. It accepts 3 hydrogen bonds. Within the slab 1 Zr–O bond opened.", "structure_from": "r²SCAN+rVV10 in our DFT code relaxed it, after a search with a learned potential. It's the lowest structure found in which the adsorbate stays whole, and its reactions, which may lead lower, weren't searched for. In that functional it lies at -3.41 eV from the clean slab and the free adsorbate.", "series": ["Core levels after adsorption of compounds of Hf on hydroxylated monoclinic ZrO₂(-111), with 4.5 bridging OH per nm², changing the ligands", "Core levels after adsorption of the compounds MBr4 on hydroxylated monoclinic ZrO₂(-111), with 4.5 bridging OH per nm², changing the central atom M", "Core levels after adsorption of HfBr4 on hydroxylated crystalline oxides, changing the oxide"], "slab": "The slab was cut from the bulk crystal, with 3 trilayers, of which the lowest is held. Water was split on it, at places that were sought with the learned potential PET-MAD and ranked in r²SCAN+rVV10. Its back has the same ending, which is held too. Here its cell has 12 H, 78 O, 36 Zr, Hf and 4 Br in all, on 1.33 nm², which makes 0.75 of the added species per nm². Every OH bridges two Zr, whereas half of those on the like face of HfO₂ are terminal, so the two differ in their sites as well as their cation.", "definition": "A binding energy is the energy that takes one electron out of that atom's core shell, with the other electrons relaxed and the nuclei held, as in the main line of an X-ray photoelectron spectrum (XPS). It counts from the clean face's vacuum level, with the substrate's own lines held where they are on the clean face, as spectra are aligned in practice. A measured spectrum counts from the sample's Fermi level, and so lies several eV lower, so it's the distances between the lines here, the substrate's included, that compare with one. A shift is this line less the other, so that a positive one is a higher binding energy. Its initial-state part is the change in the depth of the shell's Kohn–Sham level without a hole, and its final-state part is the rest, which is negative where the hole is better screened. Satellites, multiplets and vibrations are left out.", "method": "Plane-wave PAW DFT in VASP 6.6.1, in r²SCAN, HSE06 and PBEsol, all on that one structure, with a cutoff of 450 eV, real-space projectors, Gaussian smearing of 0.05 eV, the Γ point, and the Coulomb kernel cut off across the vacuum. The PAW files are H, O, Zr_sv, Hf_sv_GW and Br_GW. Each energy is the difference of two self-consistent total energies, with and without the hole (ΔSCF). The hole is spherical and has no spin, and the rest of the core is frozen. The runs have no spin. The electron leaves the slab. Our own classical correction turns the thin slab, with a hole in every cell, into a thick solid with one hole. It treats the hole as a charge in a layered dielectric (after Komsa and Pasquarello, Phys. Rev. Lett. 110, 095505, 2013), whose permittivity is the slab's own answer to a field in r²SCAN. With a hole the bands' fillings are held, with few or no empty bands, so VASP's warnings of too few bands and of their order are expected. The energy is minimised until a step gains under 3 meV, or for at most 16 steps (twice, if those still gain over 30), in PBEsol from the ground state's orbitals, and then in each other functional from the last one's. That aims at the state which grows out of the ground state, though where the hole pulls an empty level down, electrons can drift into it. Charges are Bader's, from critic2, and count the hole's own. They're only a rough guide to a shift, since a hole makes its atom's basin swell, and the border between two atoms of one element moves easily. So a species' gain of Bader electrons overstates what the hole draws from the slab, most of all where its atom is bonded to the surface. A bond here is a distance within about 0.4 Å of the sum of two covalent radii.", "scale": "The calculation gives only differences, so each functional is made to match one measured line of each element, which no shift depends on: Hf 4f7/2 at 14.2 eV from the Fermi level in hafnium (as given by the X-Ray Data Booklet), with HSE06 made to match r²SCAN on HfCl4 gas instead; Br 3d5/2 at 77.36 eV in HBr gas (as given by Beach, 1985); Zr 3d5/2 at 178.8 eV from the Fermi level in zirconium (as given by the X-Ray Data Booklet), with HSE06 made to match r²SCAN on ZrCl4 gas instead; O 1s at 539.9 eV in H2O gas (as given by Ozaki et al., 2016). ", "known_errors": "Our lab check was on OH, water and small molecules on oxides, half of them on TiO₂. r²SCAN missed 14 measured shifts between two lines of one element in one sample by 0.30 eV on average, or 11% of their mean size (HSE06 by 0.31 eV and PBEsol by 0.29 eV), and by 1.1 at most, and had the right sign in 14 of the 14 of 0.2 eV or more. It missed 4 distances between lines of unlike elements by 0.34 eV on average, or 0.16% (HSE06 by 0.26 eV and PBEsol by 0.53 eV), and by 0.5 at most. That met our own marks. It had no case like this one, with such a species on this sort of substrate, so these values' errors may be larger. A transition metal's own line in a compound is less sure: r²SCAN missed 6 measured shifts of Ti, Cr, Fe and Co between gases by 0.45 eV on average, or 18% (HSE06 by 0.30 eV). The scale of Hf and Zr is set in a metallic crystal, and carries over to other materials less well. On such scales r²SCAN's binding energies of gases were off from measurements by -0.1 to +0.1 eV for Sn, -1.2 to -0.3 eV for Ti, -1.1 to -0.3 eV for Cr, +0.3 to +0.4 eV for Fe and +0.2 to +0.9 eV for Co (at most 0.3%), and no other element was tested. A distance between such a line and another element's has that error too, and shifts between like compounds should be surer. On the molecules by which we chose the PAW files, r²SCAN's shifts differed on average from those of all-electron PySCF, whose whole core relaxes, by 0.04 eV for Hf (2%; 3 molecules; 0.25 eV in the final-state part alone), 0.08 eV for Br (3%; 4 molecules; 0.01 eV in the final-state part alone), 0.05 eV for Zr (2%; 4 molecules; 0.05 eV in the final-state part alone) and 0.03 eV for O (2%; 8 molecules; 0.05 eV in the final-state part alone). In tests on a few insulators and semiconductors, a line moved by 0.03 eV on average and 0.16 at most with the holes twice as far apart, at the same coverage (21 holes, in PBEsol); by 0.03 eV on average and 0.10 at most with a thicker slab (9 holes, in PBEsol); by 0.01 eV on average and 0.08 at most with a finer k-mesh (15 holes, in PBEsol); by 0.03 eV on average and 0.13 at most with a cutoff of 600 eV and exact projectors (9 holes, in r²SCAN). Between our thin slabs of one compound, the distance of the substrate's own lines from each other varies by up to about 0.4 eV (0.7 in SrTiO₃). No shift of a surface species from a free molecule was checked against measurements, and such a one also has the error of the face's vacuum level. The lines are for this coverage, and include the field of the species in the other cells. In three PBEsol tests outside metals, a quarter of the coverage moved a line by 0.14 to 0.37 eV, or 14 to 27% of the species' change to the vacuum level. A line also depends on its structure: bonds 0.02 Å shorter moved one molecule's Hf 4f by 0.22 eV.", "substrate": {"about": "Its own lines are of a hole on one atom near the clean slab's middle, which is only 5 Å under its outermost atoms, moved by their initial-state shifts to the mean of that element's atoms there.", "binding_energy_eV": {"Zr 3d5/2": {"r²SCAN": 186.1, "HSE06": 186.12, "PBEsol": 185.78}, "O 1s": {"r²SCAN": 534.66, "HSE06": 534.63, "PBEsol": 534.83}}, "standard_deviation_of_those_atoms'_levels_in_r²SCAN_eV": {"Zr": 0.05, "O": 0.22}, "electronic_permittivity_in_the_slab's_middle_in_r²SCAN": 4.9, "change_of_the_vacuum_level_from_the_clean_face's_in_r²SCAN_eV": 1.24}, "lines": [{"line": "Hf 4f7/2", "atom": "Hf1", "which_is": "Hf in HfBr4, bonded to 4 Br, and to 2 O of the surface", "atoms_like_it_with_itself": 1, "bond_lengths_ang": {"Br": [2.54, 2.59, 2.59, 2.69], "surface O": [2.08, 2.09]}, "height_over_the_clean_face's_outermost_heavy_atom_ang": 1.4, "binding_energy_eV": {"r²SCAN": 21.58, "HSE06": 21.6, "PBEsol": 21.18}, "shifts": [{"from": "free HfBr4's Hf bonded to 4 Br", "eV": {"r²SCAN": -2.3, "HSE06": -2.28, "PBEsol": -2.31}, "initial-state_part_in_r²SCAN_eV": -1.27, "final-state_part_in_r²SCAN_eV": -1.03}], "in_r²SCAN": {"bader_charge_without_and_with_the_hole_e": [2.4, 2.36], "species'_gain_of_bader_electrons_with_the_hole": 0.34, "correction_for_the_hole's_images_already_included_eV": 2.72}}, {"line": "Br 3d5/2", "atom": "Br2", "which_is": "Br in HfBr4, bonded to Hf, and to Zr of the surface", "atoms_like_it_with_itself": 2, "bond_lengths_ang": {"Hf": [2.59], "surface Zr": [3.08]}, "hydrogen_bonds": ["accepted from O, 2.71 Å from the H"], "height_over_the_clean_face's_outermost_heavy_atom_ang": 1.3, "binding_energy_eV": {"r²SCAN": 73.72, "HSE06": 73.75, "PBEsol": 73.76}, "shifts": [{"from": "free HfBr4's Br bonded to Hf", "eV": {"r²SCAN": -2.46, "HSE06": -2.45, "PBEsol": -2.42}, "initial-state_part_in_r²SCAN_eV": -1.26, "final-state_part_in_r²SCAN_eV": -1.2}], "in_r²SCAN": {"bader_charge_without_and_with_the_hole_e": [-0.63, 0.06], "species'_gain_of_bader_electrons_with_the_hole": 0.18, "range_of_the_like_atoms'_initial-state_shifts_from_this_one_eV": [0.0, 0.09], "correction_for_the_hole's_images_already_included_eV": 2.66}}, {"line": "Br 3d5/2", "atom": "Br3", "which_is": "Br in HfBr4, bonded to Hf", "atoms_like_it_with_itself": 2, "bond_lengths_ang": {"Hf": [2.54]}, "height_over_the_clean_face's_outermost_heavy_atom_ang": 3.8, "binding_energy_eV": {"r²SCAN": 73.16, "HSE06": 73.18, "PBEsol": 73.24}, "shifts": [{"from": "free HfBr4's Br bonded to Hf", "eV": {"r²SCAN": -3.02, "HSE06": -3.02, "PBEsol": -2.95}, "initial-state_part_in_r²SCAN_eV": -2.04, "final-state_part_in_r²SCAN_eV": -0.98}], "in_r²SCAN": {"bader_charge_without_and_with_the_hole_e": [-0.62, 0.1], "species'_gain_of_bader_electrons_with_the_hole": 0.2, "range_of_the_like_atoms'_initial-state_shifts_from_this_one_eV": [0.0, 0.29], "correction_for_the_hole's_images_already_included_eV": 2.94}}, {"line": "Zr 3d5/2", "atom": "Zr4", "which_is": "surface Zr bonded to 6 O, and to Br of the species", "atoms_like_it_with_itself": 2, "bond_lengths_ang": {"O": [2.03, 2.06, 2.07, 2.14, 2.29, 2.3], "species Br": [3.08]}, "height_over_the_clean_face's_outermost_heavy_atom_ang": -1.5, "binding_energy_eV": {"r²SCAN": 186.22, "HSE06": 186.24, "PBEsol": 185.88}, "shifts": [{"from": "the substrate's own line", "eV": {"r²SCAN": 0.11, "HSE06": 0.12, "PBEsol": 0.1}, "initial-state_part_in_r²SCAN_eV": 0.12, "final-state_part_in_r²SCAN_eV": -0.01}], "in_r²SCAN": {"bader_charge_without_and_with_the_hole_e": [2.62, 2.65], "range_of_the_like_atoms'_initial-state_shifts_from_this_one_eV": [0.0, 0.07], "correction_for_the_hole's_images_already_included_eV": 2.37}}, {"line": "O 1s", "atom": "O5", "which_is": "surface O bonded to 3 Zr, and to Hf of the species", "atoms_like_it_with_itself": 1, "bond_lengths_ang": {"Zr": [2.24, 2.3, 2.61], "species Hf": [2.08]}, "height_over_the_clean_face's_outermost_heavy_atom_ang": -0.6, "binding_energy_eV": {"r²SCAN": 534.97, "HSE06": 534.99, "PBEsol": 535.09}, "shifts": [{"from": "the substrate's own line", "eV": {"r²SCAN": 0.31, "HSE06": 0.36, "PBEsol": 0.26}, "initial-state_part_in_r²SCAN_eV": 0.4, "final-state_part_in_r²SCAN_eV": -0.09}], "in_r²SCAN": {"bader_charge_without_and_with_the_hole_e": [-1.37, -0.84], "correction_for_the_hole's_images_already_included_eV": 2.51}}, {"line": "O 1s", "atom": "O6", "which_is": "surface O bonded to H and Zr, and to Hf of the species", "atoms_like_it_with_itself": 1, "bond_lengths_ang": {"H": [0.96], "Zr": [2.17], "species Hf": [2.09]}, "height_over_the_clean_face's_outermost_heavy_atom_ang": 0.9, "binding_energy_eV": {"r²SCAN": 536.51, "HSE06": 536.51, "PBEsol": 536.54}, "shifts": [{"from": "the substrate's own line", "eV": {"r²SCAN": 1.85, "HSE06": 1.88, "PBEsol": 1.71}, "initial-state_part_in_r²SCAN_eV": 0.81, "final-state_part_in_r²SCAN_eV": 1.04}], "in_r²SCAN": {"bader_charge_without_and_with_the_hole_e": [-1.31, -0.85], "correction_for_the_hole's_images_already_included_eV": 2.62}}], "agreement_of_the_functionals": {"shifts_whose_sign_they_agree_on": 6, "shifts_whose_sign_they_disagree_on": 0, "their_mean_span": "0.07 eV, or 4% of the shifts' mean size"}, "clean_face's_top_atoms'_binding_energies_in_r²SCAN_eV": ["O bonded to H and 2 Zr, 0.0 Å deep: 535.68", "O bonded to H and 2 Zr, 0.3 Å deep: 536.22", "Zr bonded to 7 O, 1.2 Å deep: 186.55", "O bonded to 3 Zr, 1.2 Å deep: 534.07", "Zr bonded to 6 O, 1.7 Å deep: 185.88", "O bonded to 4 Zr, 2.6 Å deep: 534.58", "Zr bonded to 7 O, 2.0 Å deep: 186.24", "O bonded to 3 Zr, 1.8 Å deep: 534.34", "O bonded to 3 Zr, 2.8 Å deep: 534.17"], "structure": {"about": "In Å, with z along the outward normal. The atoms with lines are numbered, and the rest of the species and the slab's nearest atoms follow.", "cell_ang": [[11.97, 0.0, 0.0], [-4.981, 11.115, 0.0], [0.0, 0.0, 24.0]], "atoms": ["Hf1 0.00 0.00 0.00", "Br2 1.82 -1.84 -0.08", "Br3 0.50 0.78 2.36", "Zr4 0.81 -2.13 -2.97", "O5 0.07 -0.15 -2.08", "O6 0.97 1.78 -0.54", "Br -1.71 -1.80 0.72", "Br -2.18 1.52 -0.44", "H 0.90 2.52 0.07", "O 0.76 -2.49 -4.97", "O -0.48 -3.61 -2.35", "O 2.77 -1.50 -3.25", "O 2.01 -3.89 -2.72", "Zr 1.37 2.04 -2.65", "H -2.95 -2.41 -1.01", "Zr -1.80 0.38 -3.18", "O -1.27 -1.58 -3.76", "H 3.19 0.85 -0.87", "O 3.07 0.92 -1.82", "H 2.20 -7.07 -0.97", "H 4.37 -1.58 -0.97", "O -0.43 1.91 -3.88", "O 0.23 3.83 -2.34", "O -2.89 2.21 -3.37", "O -3.43 -2.80 -1.76", "O -3.67 -0.20 -2.78", "O 2.73 3.57 -2.67", "Zr 3.95 -3.29 -3.15", "O 2.31 1.11 -4.24", "O 4.85 -2.25 -1.47", "Zr 0.52 -5.52 -2.68", "O 2.25 -6.48 -1.73"]}, "run_times": ["the ground state of a slab in VASP, in PBEsol and then r²SCAN and then HSE06, with its answer to a field (131 atoms): 3,540 s on 16 vCPUs (Intel Xeon).", "a core hole of a slab in VASP, in PBEsol and then r²SCAN and then HSE06, 6 runs (131 atoms): 1,914 to 4,636 s each on 16 vCPUs (AMD EPYC, Intel Xeon)."]}